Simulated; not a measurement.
{"formula": "PrRu3B2", "space_group": "P6/mmm", "property": "plasma frequency and Fermi velocity", "method": {"name": "r²SCAN", "program": "Our DFT code and BoltzTraP2 26.3.1", "known_error": "In our tests on 28 metals, its plasma frequencies missed the measured ones by 13% in the median and were mostly too high, most of all in the magnets Fe and FeSn, at 1.7 and 2.6 times the measured."}, "notes": ["BoltzTraP2 interpolated the bands from 528 irreducible k-points. The sums over the Fermi surface are at 300 K, without spin–orbit coupling. The plasma frequency is Drude's, unscreened. All electrons are taken to have one mean free path λ, which isn't calculated. Correlations that make electrons heavier are left out.", "The remaining notes are on the crystal's structure and ground state.", "Pr is calculated as trivalent, with its 4f electrons held in the core, so their moment and levels are left out. Its PAW file is pslibrary's, regenerated with an added f projector that was set by agreement with VASP."], "values": {"plasma_frequency_eV": 4.42, "rms_fermi_velocity_1e5_m_per_s": 4.12, "resistivity_times_mean_free_path_1e-16_ohm_m2": 11.3, "lowest_plasma_frequency_eV": 4.09, "highest_plasma_frequency_eV": 5.01, "resistivity_times_mean_free_path_along_best_axis_1e-16_ohm_m2": 9.6, "resistivity_times_mean_free_path_along_worst_axis_1e-16_ohm_m2": 12.4}, "structure": {"cell": {"a": 5.555, "c": 3.034}, "sites": [["Pr", "1a", 0, 0, 0], ["Ru", "3g", 0.5, 0, 0.5], ["B", "2c", "1/3", "2/3", 0]], "relaxed_in": "r²SCAN", "starting_structure": "a measured one from the Crystallography Open Database"}, "ground_state": {"method": "r²SCAN", "program": "our DFT code", "energy_above_hull_meV_per_atom": 52, "magnetic_order_without_4f_moments": "none"}, "notes_on_the_results": {"notes": ["The plasma frequency is 4.09 eV in the ab plane and 5.01 along c, with a root mean square of 4.42. On their own k-mesh, these sums have 0.60 states per eV and atom at the Fermi level.", "The resistivity times λ is 12.4 × 10⁻¹⁶ Ω m² in the ab plane and 9.60 along c, with a harmonic mean of 11.3."]}, "run_times": {"this_property": ["Our DFT code, r²SCAN single point with band energies, 4 runs (6 atoms, 637 k-points): from 9 s (bands at 96 k-points) to 16 s (bands at 320 k-points) on 4 vCPUs (AMD EPYC), summing to 54 s.", "Our DFT code, r²SCAN single point with band energies (6 atoms, 637 k-points, bands at 528 k-points): 10 s on 16 vCPUs (AMD EPYC).", "BoltzTraP2, band interpolation and Boltzmann transport, 3 runs (6 atoms, 6 bands): from 7 s (96 irreducible k-points) to 9 s (528 irreducible k-points) on 4 vCPUs (AMD EPYC), summing to 23 s.", "Together these used 7.8 vCPU-minutes."]}}